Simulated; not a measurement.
{"property": "core-level binding energies and their shifts (XPS)", "surface": "Si(111), with one H on each top Si atom", "species": "S (sulfur atom), adsorbed whole. It is bonded to 2 Si of the surface. Within the slab 1 Si–Si bond opened.", "structure_from": "r²SCAN+rVV10 in our DFT code relaxed it, after a search with a learned potential. It's the lowest structure found in which the adsorbate stays whole, but the search also met a lower product of a reaction. In that functional it lies at -3.05 eV from the clean slab and the free adsorbate.", "series": ["Core levels after adsorption of single atoms on Si(111), with one H on each top Si atom, changing the element"], "slab": "The slab was cut from the bulk crystal, with 3 bilayers and an H-capped back. The lowest bilayer and its H are held. Here its cell has 54 Si, 18 H and S in all, on 1.15 nm², which makes 0.87 of the added species per nm².", "definition": "A binding energy is the energy that takes one electron out of that atom's core shell, with the other electrons relaxed and the nuclei held, as in the main line of an X-ray photoelectron spectrum (XPS). It counts from the clean face's vacuum level, with the substrate's own lines held where they are on the clean face, as spectra are aligned in practice. A measured spectrum counts from the sample's Fermi level, and so lies several eV lower, so it's the distances between the lines here, the substrate's included, that compare with one. A shift is this line less the other, so that a positive one is a higher binding energy. Its initial-state part is the change in the depth of the shell's Kohn–Sham level without a hole, and its final-state part is the rest, which is negative where the hole is better screened. Satellites, multiplets and vibrations are left out.", "method": "Plane-wave PAW DFT in VASP 6.6.1, in r²SCAN, HSE06 and PBEsol, all on that one structure, with a cutoff of 450 eV, real-space projectors, Gaussian smearing of 0.05 eV, a shifted 2×2 mesh, and the Coulomb kernel cut off across the vacuum. The PAW files are Si_GW, H and S_GW. Each energy is the difference of two self-consistent total energies, with and without the hole (ΔSCF). The hole is spherical and has no spin, and the rest of the core is frozen. The runs have no spin. The electron leaves the slab. Our own classical correction turns the thin slab, with a hole in every cell, into a thick solid with one hole. It treats the hole as a charge in a layered dielectric (after Komsa and Pasquarello, Phys. Rev. Lett. 110, 095505, 2013), whose permittivity is the slab's own answer to a field in r²SCAN. With a hole the bands' fillings are held, with few or no empty bands, so VASP's warnings of too few bands and of their order are expected. The energy is minimised until a step gains under 3 meV, or for at most 16 steps (twice, if those still gain over 30), in PBEsol from the ground state's orbitals, and then in each other functional from the last one's. That aims at the state which grows out of the ground state, though where the hole pulls an empty level down, electrons can drift into it. HSE06 took one point of that mesh, plus r²SCAN's change from there to the whole mesh. Charges are Bader's, from critic2, and count the hole's own. They're only a rough guide to a shift, since a hole makes its atom's basin swell, and the border between two atoms of one element moves easily. So a species' gain of Bader electrons overstates what the hole draws from the slab, most of all where its atom is bonded to the surface. A bond here is a distance within about 0.4 Å of the sum of two covalent radii.", "scale": "The calculation gives only differences, so each functional is made to match one measured line of each element, which no shift depends on: S 2p3/2 at 170.2 eV in H2S gas (as given by Jolly, 1980); Si 2p3/2 at 107.1 eV in SiH4 gas (our estimate from the 107.3 eV that Ozaki et al., 2016 give for Si 2p, which we take for the doublet's centre).", "known_errors": "Our lab check was on bare and ended faces of Si, Ge, diamond and SiC, small organic molecules on Si and Ge, and bare III–V faces. r²SCAN missed 31 measured shifts between two lines of one element in one sample by 0.12 eV on average, or 25% of their mean size (HSE06 by 0.12 eV and PBEsol by 0.14 eV), and by 0.6 at most, and had the right sign in 24 of the 25 of 0.2 eV or more. It missed 6 distances between lines of unlike elements by 0.17 eV on average, or 0.06% (HSE06 by 0.16 eV and PBEsol by 0.24 eV), and by 0.3 at most. In a change of those from one species or surface to another it missed by 0.23 eV, or 25% of the changes' mean size. That met our own marks. It had no case like this one, with such a species on this sort of substrate, so these values' errors may be larger. On the molecules by which we chose the PAW files, r²SCAN's shifts differed on average from those of all-electron PySCF, whose whole core relaxes, by 0.29 eV for S (6%; 6 molecules; 0.05 eV in the final-state part alone) and 0.18 eV for Si (7%; 6 molecules; 0.11 eV in the final-state part alone). In tests on a few insulators and semiconductors, a line moved by 0.03 eV on average and 0.16 at most with the holes twice as far apart, at the same coverage (21 holes, in PBEsol); by 0.03 eV on average and 0.10 at most with a thicker slab (9 holes, in PBEsol); by 0.01 eV on average and 0.08 at most with a finer k-mesh (15 holes, in PBEsol); by 0.03 eV on average and 0.13 at most with a cutoff of 600 eV and exact projectors (9 holes, in r²SCAN). No shift of a surface species from a free molecule was checked against measurements, and such a one also has the error of the face's vacuum level. The lines are for this coverage, and include the field of the species in the other cells. In three PBEsol tests outside metals, a quarter of the coverage moved a line by 0.14 to 0.37 eV, or 14 to 27% of the species' change to the vacuum level. A line also depends on its structure: bonds 0.02 Å shorter moved one molecule's Hf 4f by 0.22 eV.", "substrate": {"about": "Its own lines are of a hole on one atom near the clean slab's middle, which is only 4 Å under its outermost atoms, moved by their initial-state shifts to the mean of that element's atoms there.", "binding_energy_eV": {"Si 2p3/2": {"r²SCAN": 103.99, "HSE06": 104.06, "PBEsol": 104.13}}, "electronic_permittivity_in_the_slab's_middle_in_r²SCAN": 10.6, "change_of_the_vacuum_level_from_the_clean_face's_in_r²SCAN_eV": 0.2}, "lines": [{"line": "S 2p3/2", "atom": "S1", "which_is": "S, bonded to 2 Si of the surface", "atoms_like_it_with_itself": 1, "bond_lengths_ang": {"surface Si": [2.1, 2.19]}, "height_over_the_clean_face's_outermost_heavy_atom_ang": 1.2, "binding_energy_eV": {"r²SCAN": 166.27, "HSE06": 166.26, "PBEsol": 166.34}, "shifts": [{"from": "free H2S's S bonded to 2 H", "eV": {"r²SCAN": -3.93, "HSE06": -3.94, "PBEsol": -3.86}, "initial-state_part_in_r²SCAN_eV": -0.39, "final-state_part_in_r²SCAN_eV": -3.54}], "in_r²SCAN": {"bader_charge_without_and_with_the_hole_e": [-1.31, -0.81], "species'_gain_of_bader_electrons_with_the_hole": 0.5, "correction_for_the_hole's_images_already_included_eV": 2.36}}, {"line": "Si 2p3/2", "atom": "Si2", "which_is": "surface Si bonded to 3 Si, and to S of the species", "atoms_like_it_with_itself": 1, "bond_lengths_ang": {"Si": [2.31, 2.31, 2.44], "species S": [2.19]}, "height_over_the_clean_face's_outermost_heavy_atom_ang": -0.6, "binding_energy_eV": {"r²SCAN": 104.46, "HSE06": 104.53, "PBEsol": 104.56}, "shifts": [{"from": "the substrate's own line", "eV": {"r²SCAN": 0.47, "HSE06": 0.47, "PBEsol": 0.43}, "initial-state_part_in_r²SCAN_eV": 0.37, "final-state_part_in_r²SCAN_eV": 0.1}], "in_r²SCAN": {"bader_charge_without_and_with_the_hole_e": [0.36, -0.86], "correction_for_the_hole's_images_already_included_eV": 2.28}}, {"line": "Si 2p3/2", "atom": "Si3", "which_is": "surface Si bonded to H and 2 Si, and to S of the species", "atoms_like_it_with_itself": 1, "bond_lengths_ang": {"H": [1.49], "Si": [2.32, 2.32], "species S": [2.1]}, "height_over_the_clean_face's_outermost_heavy_atom_ang": 0.3, "binding_energy_eV": {"r²SCAN": 104.46, "HSE06": 104.51, "PBEsol": 104.51}, "shifts": [{"from": "the substrate's own line", "eV": {"r²SCAN": 0.47, "HSE06": 0.45, "PBEsol": 0.38}, "initial-state_part_in_r²SCAN_eV": 0.1, "final-state_part_in_r²SCAN_eV": 0.37}], "in_r²SCAN": {"bader_charge_without_and_with_the_hole_e": [1.23, -0.02], "correction_for_the_hole's_images_already_included_eV": 2.32}}], "agreement_of_the_functionals": {"shifts_whose_sign_they_agree_on": 3, "shifts_whose_sign_they_disagree_on": 0, "their_mean_span": "0.07 eV, or 4% of the shifts' mean size"}, "clean_face's_top_atoms'_binding_energies_in_r²SCAN_eV": ["Si bonded to H and 3 Si, 0.0 Å deep: 104.18", "Si bonded to 4 Si, 0.8 Å deep: 104.00"], "structure": {"about": "In Å, with z along the outward normal. The atoms with lines are numbered, and the rest of the species and the slab's nearest atoms follow.", "cell_ang": [[11.531, 0.0, 0.0], [-5.766, 9.986, 0.0], [0.0, 0.0, 21.0]], "atoms": ["S1 0.00 0.00 0.00", "Si2 -0.01 -1.23 -1.81", "Si3 -0.01 1.89 -0.91", "H -0.01 2.85 0.24", "Si 1.98 -2.27 -1.24", "Si -1.99 -2.27 -1.24", "Si 1.95 2.35 -2.05", "Si -1.97 2.35 -2.05", "Si -0.01 -0.93 -4.23", "H 2.04 -2.38 0.24", "H -2.05 -2.37 0.25", "Si -1.96 4.54 -1.29", "Si 1.95 4.54 -1.29", "H -2.02 4.54 0.20", "H 2.01 4.54 0.20"]}, "run_times": ["the ground state of a slab in VASP, in PBEsol and then r²SCAN, with its answer to a field (73 atoms): 302 s on 16 vCPUs (Intel Xeon).", "the ground state of a slab in VASP, in PBEsol and then r²SCAN and then HSE06 (73 atoms): 549 s on 16 vCPUs (AMD EPYC).", "a core hole of a slab in VASP, in PBEsol and then r²SCAN, 3 runs (73 atoms): 164 to 265 s each on 16 vCPUs (AMD EPYC, Intel Xeon).", "a core hole of a slab in VASP, in PBEsol and then r²SCAN and then HSE06, 3 runs (73 atoms): 210 to 286 s each on 16 vCPUs (AMD EPYC, Intel Xeon)."]}